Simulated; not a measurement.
{"property": "XPS core-level shifts at a defect", "host": "4H-SiC", "formula": "SiC", "space_group": "P6_3mc", "defect": "Sc on a site of Si next to a vacancy of C", "symbol": "Sc_Si–v_C(+1)", "charge": 1, "series": ["Core-level shifts of Sc in 4H-SiC", "Core-level shifts of the host's atoms around a guest on a site of Si next to a vacancy of C in 4H-SiC"], "method": "Every value is calculated by DFT, and not measured, in the plane-wave PAW program VASP 6.6.1. The cell has 160 sites, on a lattice from r²SCAN in our DFT code, with one mean-value k-point, a cutoff of 410 eV and the PAW files C, Sc_sv and Si_GW. The start is the lowest state of this charge in an earlier search of many sites, shapes and spins, in r²SCAN and HSE06. Its relaxation is in the meta-GGA r²SCAN, as a closed shell. That state's bonds, charges and core levels are used to choose at most three atoms, within 5.5 Å of the defect. On that structure, r²SCAN, the screened hybrid HSE06 and the GGA PBEsol give each one's binding energy as the difference of two total energies (ΔSCF), without and with a whole core hole. Its electron leaves the cell, the valence electrons relax, and the atoms and the other core electrons are held. The hole has no spin, and there is no spin–orbit coupling. Such an energy holds a constant of the PAW file, so only its shift is given, from a reference in the same supercell. Our own code aligns each cell with the perfect one by its far atoms' core levels, and takes out the potential of a charged defect's images, as Kumagai and Oba's point charges (Phys. Rev. B 89, 195205) in the crystal's calculated static permittivity. Bader charges are from critic2, with the smooth valence density summed in the whole density's basins, so they can differ from all-electron ones. The warm-ups start from neutral atoms' density, which in a charged cell draws a harmless warning from VASP's mixer (BRMIX).", "definitions": "A positive shift is to a higher binding energy. It's that between two peaks of one sample, with one Fermi level, in the limit of few defects. A defect that moves the Fermi level also moves all the peaks together, which isn't counted. A charged defect's own potential is counted, with no screening by free carriers or by a nearby defect of the other sign. The initial-state part is from the Kohn–Sham core level in the ground state, and the screening part is the rest, which is negative where the electrons screen the hole better than at the reference. The final state is the one that an SCF with a closed shell reached, and there are no satellites, widths or intensities. Few atoms lie beside a dilute defect, so a shift doesn't show that its peak could be seen. A small v is a vacancy.", "lab_check": "This method missed its lab check, whose mark was a mean miss of 25%. On 36 shifts of a host's atom with one or two known bonds changed, r²SCAN's mean miss was 0.63 eV, or 56% of the measured shifts' mean size (59% in HSE06 and 52% in PBEsol). Of the 34 that were measured at 0.3 eV or more, it gave 33 the right sign and 1 almost no shift, but it gave the smaller shift of Si–H in silicon the wrong sign. All are lines of O, C, Si, Ge or As, so no metal's line was checked, and none was measured at a lone defect in a bulk crystal. They are of the same bond at a surface, at an interface or in a film, where its strain, screening and charge differ. Our shift was too large in 13 of the 14 where our defect was charged (mostly O–H), and too small in 15 of the 22 where it was neutral. On 6 shifts between two forms of a guest, mostly in heavily doped or implanted samples, r²SCAN's mean miss was 2.55 eV (89%), with every sign right. Most of that miss is from two shifts in SiO₂ between forms of opposite charge, which it made about 2.5 times too large.", "known_error": "In our tests in r²SCAN, a cell about twice as large moved 35 shifts at 16 charged defects by a mean 0.02 eV (1.5% of their mean size) and at most 0.08, and 12 shifts at 6 neutral ones by a mean 0.04 eV (6%) and at most 0.15, at a deep defect in silicon. A cutoff of 600 eV with harder PAW files for the light elements moved 20 shifts by a mean 0.01 eV (0.7%). Like atoms' core levels in the perfect cells differ by up to 0.04 eV, and mostly by under 0.01, so a shift of under 0.1 eV means little. Searching 61 defects again, with three times the random moves, found a lower state at 7 of their 183 stable charges (4%).", "notes": ["Any electrons in the empty site are counted in its neighbours' Bader charges, and can be shared out unevenly among like atoms, so only their sum is reliable.", "In our tests on a few gas molecules, the frozen core of this PAW file for Si made Si 2p shifts about 10% larger than all-electron ΔSCF's in PySCF with bonds to F or Cl, and about 20% with bonds to O."], "lines": [{"line": "Sc 2p", "atom": "Sc1", "which": "the defect's own Sc", "neighbours_in_r²SCAN": "4 C at 2.12 to 2.90 Å", "Bader_charge_in_r²SCAN_e": 1.67, "against": "the line of Sc_Si(-1) in the same crystal", "shift_eV": {"r²SCAN": 1.63, "HSE06": 1.63, "PBEsol": 1.54}, "agreement_between_methods": "The three methods agree on the sign. They span 0.09 eV, or 6% of their mean size.", "parts_in_r²SCAN_eV": {"initial_state": 1.84, "screening": -0.21}, "alignment_and_images_included_in_r²SCAN_eV": 0.61, "reference_sites_in_r²SCAN": [{"neighbours": "4 C at 2.11 to 2.14 Å", "Bader_charge_e": 1.7}]}, {"line": "C 1s", "atom": "C7", "which": "the C whose bonds the defect changes most, or one of several such, which is on or near a site of its own, 2.2 Å from the nearest part of the defect", "neighbours_in_r²SCAN": "3 Si at 1.84 to 1.85 Å and 1 Sc at 2.17 Å", "Bader_charge_in_r²SCAN_e": -2.62, "against": "the line of C on the same kind of site in the perfect crystal", "shift_eV": {"r²SCAN": -0.57, "HSE06": -0.57, "PBEsol": -0.52}, "shift_from_the_mean_line_of_all_its_sites_eV": {"r²SCAN": -0.55, "HSE06": -0.55, "PBEsol": -0.49}, "agreement_between_methods": "The three methods agree on the sign. They span 0.05 eV, or 9% of their mean size.", "parts_in_r²SCAN_eV": {"initial_state": -0.48, "screening": -0.09}, "alignment_and_images_included_in_r²SCAN_eV": 0.27, "reference_sites_in_r²SCAN": [{"share": 0.5, "neighbours": "4 Si at 1.88 to 1.90 Å", "Bader_charge_e": -2.73, "shift_from_the_mean_eV": -0.03}, {"is_this_atom's": true, "share": 0.5, "neighbours": "4 Si at 1.89 Å", "Bader_charge_e": -2.73, "shift_from_the_mean_eV": 0.03}]}, {"line": "Si 2p", "atom": "Si2", "which": "the Si whose bonds the defect changes most, or one of several such, which is on or near a site of its own, 2.0 Å from the nearest part of the defect", "neighbours_in_r²SCAN": "3 C at 1.83 to 1.86 Å", "Bader_charge_in_r²SCAN_e": 2.12, "against": "the line of Si on the same kind of site in the perfect crystal", "shift_eV": {"r²SCAN": 0.53, "HSE06": 0.67, "PBEsol": 0.53}, "shift_from_the_mean_line_of_all_its_sites_eV": {"r²SCAN": 0.51, "HSE06": 0.65, "PBEsol": 0.51}, "agreement_between_methods": "The three methods agree on the sign. They span 0.14 eV, or 24% of their mean size.", "parts_in_r²SCAN_eV": {"initial_state": 0.99, "screening": -0.46}, "alignment_and_images_included_in_r²SCAN_eV": 0.27, "reference_sites_in_r²SCAN": [{"is_this_atom's": true, "share": 0.5, "neighbours": "4 C at 1.88 to 1.89 Å", "Bader_charge_e": 2.74, "shift_from_the_mean_eV": -0.02}, {"share": 0.5, "neighbours": "4 C at 1.89 to 1.90 Å", "Bader_charge_e": 2.73, "shift_from_the_mean_eV": 0.02}]}], "structure_in_r²SCAN": {"shape": "One Sc lies on a 4-fold site of Si, with 4 C at 2.12 to 2.90 Å. A 4-fold site of C is empty, 1.62 Å from the Sc. The empty site of C is of kind 1 of 2, which has 4 Si at 1.88 to 1.90 Å in the perfect crystal. The site of Si that holds Sc is of kind 1 of 2, which has 4 C at 1.88 to 1.89 Å in the perfect crystal.", "largest_force_eV_per_Å": 0.03, "triplet_above_the_closed_shell_at_this_structure_and_k_point_eV": 1.7, "nearest_and_most_shifted_atoms": {"columns": "atom, x, y and z (Å from the defect's middle), Bader charge (e), and initial-state shift (eV; C 1s, Sc 2p and Si 2p) from its own site in the perfect crystal, or for one of the defect's own atoms from its reference", "rows": ["Sc1 0.671 -0.387 0.228 +1.67 +1.84", "Si2 -0.704 2.274 0.416 +2.12 +0.99", "Si3 -2.330 -0.530 0.415 +2.13 +1.01", "Si4 -0.722 0.415 -2.257 +2.14 +0.98", "C5 0.876 -2.438 -0.278 -2.59 -0.44", "C6 2.551 0.459 -0.276 -2.59 -0.47", "C7 0.868 -0.501 2.381 -2.62 -0.48", "C8 0.857 -0.494 -2.666 -2.67 +1.04", "C9 0.870 3.017 -0.242 -2.69 +0.82", "C10 -2.180 -2.264 -0.239 -2.69 +0.83", "Si11 0.869 -2.334 -2.112 +2.74 +0.23", "Si12 2.460 0.415 -2.110 +2.74 +0.21", "C13 -2.193 -0.490 2.271 -2.70 +0.75", "C14 -0.670 2.142 2.274 -2.69 +0.75", "C15 -2.229 3.049 -0.241 -2.72 +0.67", "C16 -3.767 0.405 -0.242 -2.72 +0.68"]}, "references": {"Sc_Si(-1)": "One Sc lies on a 4-fold site of Si, with 4 C at 2.11 to 2.14 Å. The site of Si that holds Sc is of kind 1 of 2, which has 4 C at 1.88 to 1.89 Å in the perfect crystal."}, "primitive_cell_Å": ["3.0779 0.0000 0.0000", "-1.5390 2.6655 0.0000", "0.0000 0.0000 10.0772"], "supercell_matrix": [[0, 4, 0], [2, -1, -1], [-5, -2, 0]], "nearest_image_Å": 12.3}, "run_times": ["r²SCAN relaxation in VASP, with core levels and a triplet's single point, 2 runs (159 to 160 atoms): 446 to 702 s each on 16 vCPUs (AMD EPYC, Intel Xeon).", "r²SCAN relaxation of the perfect cell in VASP, with core levels and Bader charges (160 atoms): 369 s on 16 vCPUs (AMD EPYC).", "r²SCAN single point in VASP, and its Bader charges in critic2, 3 runs (159 to 160 atoms): 137 to 228 s each on 16 vCPUs (AMD EPYC).", "r²SCAN single points without a core hole and with each, in VASP, from a semilocal warm-up, 4 runs (159 to 160 atoms): 379 to 1,233 s each on 16 vCPUs (AMD EPYC, Intel Xeon).", "HSE06 single point without a core hole, in VASP, from a semilocal warm-up, 3 runs (159 to 160 atoms): 367 to 651 s each on 16 vCPUs (AMD EPYC).", "HSE06 single point with a core hole, in VASP, from a semilocal warm-up, 8 runs (159 to 160 atoms): 397 to 877 s each on 16 vCPUs (AMD EPYC, Intel Xeon).", "PBEsol single points without a core hole and with each, in VASP, from a semilocal warm-up, 4 runs (159 to 160 atoms): 191 to 507 s each on 16 vCPUs (AMD EPYC, Intel Xeon).", "PBEsol single point without a core hole, in VASP, from a semilocal warm-up (160 atoms): 72 s on 16 vCPUs (AMD EPYC)."]}